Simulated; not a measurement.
{"material": "amorphous SiO₂/largely crystalline HfO₂ with an oxide layer of 50% B and 50% Sr", "family": "dipole layers between amorphous silica and largely crystalline hafnia", "design": {"dopant": "B", "codopant": "Sr", "share": 50}, "added_cations_1e14_per_cm2": {"B": 3.63, "Sr": 3.63}, "method": "Learned potentials made this structure. NEP89 quenched the two films, and PET-MAD relaxed them, and then, with every mass set to 25 u, melted the middle of the stack at 5000 K, held it at 3200 K for 4.5 ps, cooled it to 1400 K in 9 ps and then to 100 K, and relaxed it. r²SCAN at 500 eV (PAW, Γ point, dipole correction) then relaxed it for up to 12 steps, towards 0.12 eV/Å. Atoms tagged 0 stayed where the potentials put them, and those tagged 2 moved as one body. The undoped stacks' and crystalline oxides' values were calculated beforehand in the DFT code, with the same PAW files. A threshold shift is the vacuum step of a blank, which is the same stack with a layer of HfO₂, less this stack's.", "check_against_measurements": "This method missed its check: for six elements, differences between mean shifts were 0.32 V off, where 0.25 was allowed and predicting no change gives 0.44. That supports a large change's direction, and not its size. The other quantities are unchecked. No measured shift was compared for B. Measured with Sr alone, in other stacks: the most negative of five caps of unknown dose (Kirsch et al., Applied Physics Letters, 2008), whose shifts were 0.25 to 0.6 V in size (Sivasubramani et al., VLSI Symposium 2007).", "limits": "There is no silicon channel, gate metal or fixed charge, and the layer was put at the interface by hand. The potentials have no explicit long-range electrostatics. PET-MAD's energies favour large dipoles more than r²SCAN's do, so it probably exaggerates differences between layers. The slab's free faces can set its gap. The melt's height is fixed by an assumed volume for each oxide, which the added thickness mostly repeats.", "note": "This is one small glass. Its step scatters from glass to glass by 0.6 to 1.2 V, depending on the layer, so only the mean of many is a prediction. A state's shares are as the DFT code divides it among the atoms, and another division would give other shares.", "zero_of_the_shifts": "The blank only adds HfO₂ to HfO₂, which should shift nothing, yet its vacuum step lies 0.26 ± 0.05 V from that of the stack with no layer, for an unknown cause. So the zero of these shifts is unsure by about that much, and those from the blank were mostly more negative than the measured ones.", "threshold_shift_of_all_cells_V": {"mean": -0.779, "standard_error": 0.09, "cells": 127, "mean_from_the_stack_with_no_layer": -0.516}, "r2SCAN": {"vacuum_step_hafnia_less_silica_eV": -0.822, "slab_gap_eV": 4.194, "highest_filled_state_shares": {"Si": 0.06, "O": 0.94, "Hf": 0.0, "B": 0.0, "Sr": 0.0}, "lowest_empty_state_shares": {"Si": 0.0, "O": 0.39, "Hf": 0.61, "B": 0.0, "Sr": 0.0}, "threshold_shift_V": -0.779, "largest_force_left_eV_per_angstrom": 0.099, "dopants": {"B": {"effective_coordination_number": 3.15, "oxygen_bond_angstrom": 1.409, "share_of_its_oxygens_on_Si": 0.17, "share_of_its_oxygens_on_Hf": 0.67}, "Sr": {"effective_coordination_number": 4.32, "oxygen_bond_angstrom": 2.499, "share_of_its_oxygens_on_Si": 0.35, "share_of_its_oxygens_on_Hf": 0.47}}, "Si_O_Si_bridges": 45, "oxygens_on_one_Si": 6, "O_O_bonds": 0}, "structure_from_the_learned_potentials": {"cell_angstrom": [10.5, 10.5, 29.0], "elements": "Si Si Si Si O Si O O O O O O O O Si O Si O O O O Si Si O Si O Si Si O Si O Si O O Si O O Si Si O Si O O O Si O Si O O O O O O O O Si O O O Si O O O O O O Si O O O Si O O O O Hf Hf Hf O O Hf O Hf O Hf O O Hf O O Hf Hf O O Hf Hf O O Hf Hf O O O O Hf O O Hf O Hf O O Hf O O O O O O O Hf O O O O Hf Hf O O O O O Hf Hf O O O O O O O O Hf Hf B Sr B O O O O O O O Sr Sr B O Sr B O O", "tags": "101101010100101010011001100100000010100100011100110111110010110101011110122222222111122111122121111111221112212121212212111211212211122212122222111111111111111111", "positions_angstrom": [[5.38, 9.969, 11.736], [0.029, 0.477, 6.296], [4.022, 1.892, 11.595], [1.403, 1.085, 9.953], [0.359, 4.674, 5.657], [9.319, 2.506, 11.04], [9.82, 3.483, 7.679], [8.613, 1.291, 11.82], [0.684, 6.24, 7.866], [6.931, 9.686, 11.912], [0.181, 1.954, 5.644], [3.672, 9.9, 7.948], [10.109, 7.572, 10.024], [10.15, 7.222, 5.668], [4.599, 3.921, 9.584], [7.643, 7.976, 5.746], [10.325, 6.252, 9.227], [6.54, 6.491, 7.544], [8.519, 3.264, 5.376], [2.861, 8.801, 10.302], [2.031, 7.328, 12.356], [5.299, 6.483, 8.556], [2.772, 0.63, 7.347], [3.691, 3.056, 12.701], [8.488, 10.186, 11.565], [7.267, 3.893, 7.598], [9.726, 9.904, 8.817], [3.272, 4.54, 12.109], [4.418, 3.445, 8.047], [9.18, 8.419, 6.172], [9.658, 9.838, 5.496], [4.358, 3.107, 6.477], [4.987, 6.878, 5.465], [2.139, 1.494, 8.575], [0.238, 4.83, 11.796], [1.559, 10.446, 6.504], [4.516, 8.668, 12.231], [0.732, 6.16, 6.236], [6.57, 6.749, 5.955], [5.143, 7.926, 9.251], [3.713, 6.039, 6.128], [9.44, 8.628, 7.791], [3.912, 6.239, 7.732], [4.979, 2.596, 10.454], [4.122, 9.21, 9.346], [1.497, 5.809, 14.556], [8.556, 4.02, 8.553], [9.779, 0.637, 7.74], [4.871, 0.818, 12.466], [10.174, 6.126, 12.675], [2.232, 6.563, 5.735], [0.258, 2.11, 10.425], [5.588, 5.244, 9.571], [2.331, 9.809, 12.931], [8.367, 3.12, 9.88], [2.873, 8.649, 11.934], [7.074, 5.351, 5.305], [8.817, 5.601, 8.876], [9.635, 3.693, 12.104], [9.993, 3.36, 6.068], [0.428, 5.091, 10.231], [2.643, 1.242, 11.019], [3.708, 4.437, 5.78], [0.631, 10.173, 9.669], [3.584, 1.677, 6.388], [1.686, 4.517, 12.415], [7.146, 3.866, 5.974], [3.358, 4.51, 10.476], [5.039, 10.261, 10.164], [8.513, 10.002, 9.896], [0.948, 6.823, 13.469], [5.812, 2.971, 5.743], [3.92, 4.609, 16.323], [0.729, 6.716, 23.642], [7.732, 6.716, 23.635], [4.232, 0.097, 22.164], [5.981, 2.761, 23.265], [7.731, 0.099, 22.166], [5.981, 4.232, 21.872], [9.483, 6.76, 21.679], [9.48, 2.761, 23.272], [3.28, 7.703, 15.034], [2.418, 5.84, 16.315], [3.179, 2.427, 17.82], [9.411, 7.044, 19.598], [5.982, 6.76, 21.679], [9.482, 4.232, 21.881], [4.346, 4.132, 18.394], [8.799, 8.692, 15.378], [7.722, 0.728, 19.884], [2.118, 9.428, 14.843], [7.732, 5.347, 22.162], [7.727, 3.909, 23.692], [4.336, 8.094, 19.257], [0.732, 5.349, 22.167], [7.656, 4.508, 17.893], [0.872, 2.704, 19.537], [7.744, 5.614, 20.051], [0.422, 4.325, 18.402], [2.586, 1.527, 19.516], [9.457, 5.786, 18.045], [4.236, 2.815, 19.98], [2.478, 1.512, 21.682], [2.48, 9.485, 21.881], [9.624, 1.446, 19.529], [9.133, 3.091, 18.427], [5.598, 0.136, 17.94], [0.729, 0.099, 22.168], [5.983, 1.509, 21.682], [6.009, 6.922, 19.576], [2.477, 6.763, 21.684], [0.574, 8.374, 19.316], [4.231, 5.348, 22.163], [4.239, 5.634, 20.037], [4.233, 6.714, 23.638], [2.079, 10.163, 18.379], [9.48, 9.483, 21.876], [4.232, 3.906, 23.69], [4.162, 0.249, 20.04], [5.982, 9.481, 21.875], [5.789, 1.442, 19.502], [5.146, 8.347, 16.383], [7.768, 4.665, 16.058], [0.73, 1.466, 23.643], [4.195, 5.628, 12.854], [2.525, 6.92, 19.454], [2.481, 2.761, 23.268], [6.198, 3.042, 18.296], [7.73, 9.158, 23.692], [0.728, 9.159, 23.693], [0.779, 0.236, 20.15], [2.432, 5.176, 18.409], [3.968, 9.481, 17.7], [2.48, 8.011, 23.269], [4.232, 9.156, 23.692], [0.731, 3.909, 23.695], [10.037, 10.397, 18.278], [7.731, 1.466, 23.641], [3.267, 0.011, 15.95], [4.23, 1.464, 23.637], [2.481, 4.234, 21.879], [9.48, 1.512, 21.685], [5.981, 8.009, 23.265], [9.48, 8.01, 23.265], [0.742, 9.802, 18.943], [7.999, 7.339, 11.012], [5.402, 6.225, 13.253], [2.512, 7.548, 17.504], [0.419, 8.054, 14.399], [0.274, 10.155, 15.262], [5.904, 5.644, 18.076], [5.471, 6.904, 14.506], [1.065, 4.246, 16.563], [9.33, 9.123, 12.324], [7.787, 9.704, 17.329], [2.777, 2.542, 15.544], [4.647, 7.669, 15.316], [6.563, 6.151, 12.61], [8.045, 6.428, 14.618], [10.004, 9.056, 14.979], [7.695, 8.046, 19.114], [0.656, 5.753, 20.018]]}, "structure_after_r2SCAN": {"cell_angstrom": [10.5, 10.5, 29.0], "elements": "Si Si Si Si O Si O O O O O O O O Si O Si O O O O Si Si O Si O Si Si O Si O Si O O Si O O Si Si O Si O O O Si O Si O O O O O O O O Si O O O Si O O O O O O Si O O O Si O O O O Hf Hf Hf O O Hf O Hf O Hf O O Hf O O Hf Hf O O Hf Hf O O Hf Hf O O O O Hf O O Hf O Hf O O Hf O O O O O O O Hf O O O O Hf Hf O O O O O Hf Hf O O O O O O O O Hf Hf B Sr B O O O O O O O Sr Sr B O Sr B O O", "tags": "101101010100101010011001100100000010100100011100110111110010110101011110122222222111122111122121111111221112212121212212111211212211122212122222111111111111111111", "positions_angstrom": [[5.354, 10.027, 11.735], [0.029, 0.477, 6.296], [4.015, 1.967, 11.604], [1.398, 1.121, 9.958], [0.359, 4.674, 5.657], [9.331, 2.535, 11.046], [9.82, 3.483, 7.679], [8.657, 1.297, 11.818], [0.684, 6.24, 7.866], [6.904, 9.748, 11.915], [0.181, 1.954, 5.644], [3.672, 9.9, 7.948], [10.097, 7.605, 9.995], [10.15, 7.222, 5.668], [4.596, 3.946, 9.577], [7.643, 7.976, 5.746], [10.318, 6.27, 9.226], [6.54, 6.491, 7.544], [8.519, 3.264, 5.376], [2.849, 8.855, 10.282], [1.942, 7.448, 12.313], [5.299, 6.483, 8.556], [2.772, 0.63, 7.347], [3.716, 3.154, 12.689], [8.472, 10.198, 11.562], [7.267, 3.893, 7.598], [9.726, 9.904, 8.817], [3.271, 4.631, 12.1], [4.418, 3.445, 8.047], [9.18, 8.419, 6.172], [9.658, 9.838, 5.496], [4.358, 3.107, 6.477], [4.987, 6.878, 5.465], [2.139, 1.494, 8.575], [0.229, 4.881, 11.818], [1.559, 10.446, 6.504], [4.451, 8.76, 12.239], [0.732, 6.16, 6.236], [6.57, 6.749, 5.955], [5.137, 7.929, 9.251], [3.713, 6.039, 6.128], [9.44, 8.628, 7.791], [3.912, 6.239, 7.732], [4.978, 2.633, 10.451], [4.129, 9.224, 9.346], [1.54, 5.94, 14.484], [8.556, 4.02, 8.553], [9.779, 0.637, 7.74], [4.867, 0.889, 12.455], [10.153, 6.181, 12.67], [2.232, 6.563, 5.735], [0.262, 2.166, 10.402], [5.609, 5.248, 9.564], [2.24, 9.934, 12.857], [8.362, 3.134, 9.889], [2.814, 8.749, 11.916], [7.074, 5.351, 5.305], [8.817, 5.601, 8.876], [9.644, 3.72, 12.116], [9.993, 3.36, 6.068], [0.411, 5.126, 10.248], [2.634, 1.322, 11.023], [3.708, 4.437, 5.78], [0.613, 10.21, 9.69], [3.584, 1.677, 6.388], [1.686, 4.552, 12.404], [7.146, 3.866, 5.974], [3.366, 4.577, 10.463], [5.045, 10.282, 10.152], [8.503, 10.006, 9.892], [0.892, 6.952, 13.458], [5.812, 2.971, 5.743], [3.813, 5.013, 16.333], [0.604, 7.223, 23.606], [7.607, 7.223, 23.599], [4.107, 0.604, 22.129], [5.856, 3.269, 23.229], [7.606, 0.606, 22.13], [5.856, 4.739, 21.836], [9.358, 7.268, 21.644], [9.355, 3.268, 23.236], [3.19, 7.969, 14.969], [2.319, 6.222, 16.299], [3.103, 2.822, 17.79], [9.277, 7.516, 19.552], [5.857, 7.267, 21.644], [9.357, 4.74, 21.845], [4.241, 4.58, 18.399], [8.702, 8.858, 15.386], [7.596, 1.191, 19.854], [2.004, 9.662, 14.792], [7.607, 5.854, 22.126], [7.602, 4.416, 23.656], [4.213, 8.552, 19.174], [0.606, 5.856, 22.132], [7.535, 4.936, 17.872], [0.755, 3.151, 19.5], [7.62, 6.112, 20.022], [0.288, 4.783, 18.413], [2.464, 1.97, 19.488], [9.314, 6.233, 18.012], [4.102, 3.274, 19.959], [2.353, 2.02, 21.647], [2.355, 9.992, 21.845], [9.498, 1.896, 19.491], [9.006, 3.552, 18.443], [5.482, 0.567, 17.872], [0.604, 0.606, 22.132], [5.858, 2.017, 21.646], [5.892, 7.388, 19.536], [2.352, 7.271, 21.648], [0.453, 8.835, 19.264], [4.106, 5.855, 22.128], [4.131, 6.119, 20.002], [4.108, 7.221, 23.602], [1.977, 10.604, 18.335], [9.355, 9.991, 21.84], [4.107, 4.414, 23.655], [4.048, 0.71, 20.01], [5.857, 9.989, 21.84], [5.667, 1.876, 19.455], [5.024, 8.715, 16.295], [7.652, 4.948, 16.036], [0.606, 1.974, 23.607], [4.138, 5.756, 12.855], [2.394, 7.398, 19.399], [2.356, 3.268, 23.232], [6.082, 3.49, 18.298], [7.605, 9.665, 23.657], [0.603, 9.666, 23.657], [0.66, 0.689, 20.102], [2.319, 5.634, 18.401], [3.854, 9.913, 17.622], [2.355, 8.519, 23.233], [4.107, 9.663, 23.656], [0.606, 4.416, 23.659], [9.927, 10.863, 18.217], [7.606, 1.974, 23.606], [3.107, 0.339, 15.826], [4.105, 1.972, 23.601], [2.356, 4.741, 21.843], [9.355, 2.019, 21.65], [5.856, 8.517, 23.229], [9.355, 8.518, 23.23], [0.629, 10.258, 18.89], [7.952, 7.37, 10.948], [5.321, 6.416, 13.252], [2.367, 7.994, 17.429], [0.33, 8.139, 14.432], [0.141, 10.319, 15.152], [5.797, 6.092, 18.048], [5.374, 7.148, 14.482], [0.942, 4.652, 16.592], [9.274, 9.101, 12.324], [7.69, 10.128, 17.21], [2.597, 2.943, 15.547], [4.562, 7.962, 15.264], [6.48, 6.335, 12.601], [7.966, 6.664, 14.576], [9.905, 9.186, 14.953], [7.57, 8.515, 19.04], [0.524, 6.234, 19.981]]}, "run_times": ["melt and quench of 2 cells with the learned potential PET-MAD, 64 runs (162 atoms): 2,868 to 6,389 s each on 4 vCPUs (AMD EPYC).", "r²SCAN relaxation, 128 runs (162 atoms): 114 to 1,656 s each on 16 vCPUs (AMD EPYC, Intel Xeon).", "HSE06 single point, 4 runs (162 atoms): 556 to 766 s each on 16 vCPUs (AMD EPYC, Intel Xeon)."]}